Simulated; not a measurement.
{"formula": "CaAl2", "space_group": "Fd-3m", "property": "the elastic constants, and the bulk, shear and Young's moduli", "method": {"name": "small strains, starting from the crystal as relaxed in RPBE", "program": "our DFT code", "run_in": "RPBE", "as_run": ["Our DFT code strained the relaxed crystal, in RPBE."], "in_general": "The cell is strained slightly along each independent direction, its atoms are relaxed, and the elastic constants are read from the stresses, in the ground state's own method and magnetic order. The moduli are Hill's means for a dense polycrystal at 0 K. They say how a perfect crystal gives at first, and nothing of when it yields or breaks. Our DFT code, VASP or ABINIT gives the forces and stresses, and our own scripts fit the constants to them. Outside our DFT code they also relax the atoms, and they correct VASP's stress for its cutoff."}, "notes": ["Our DFT code strained the relaxed crystal, in RPBE."], "values": {"bulk_modulus_in_GPa": 53, "shear_modulus_in_GPa": 38, "Young's_modulus_in_GPa": 92}, "structure": {"origin_choice": 2, "cell": {"a": 8.093}, "sites": [["Ca", "8a", 0.125, 0.125, 0.125], ["Al", "16d", 0.5, 0.5, 0.5]], "relaxed_in": "RPBE", "starting_structure": "a measured one from the Crystallography Open Database"}, "notes_on_the_results": {"notes": ["Elastic constants in GPa (atoms relaxed under strains of about 2%): C₁₁ = 105, C₁₂ = 26.8, C₄₄ = 37.7.", "A polycrystal, by Hill's mean: bulk modulus 52.8 GPa, shear modulus 38.3 GPa, Young's modulus 92.5 GPa, Poisson's ratio 0.21."]}, "run_times": {"this_calculation": ["Our DFT code, RPBE relaxation in a fixed cell for the elastic constants, 2 runs (6 atoms, 12×12×12 k-mesh, 3 steps): 5 to 25 s each on 16 vCPUs."]}}